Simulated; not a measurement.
{"material": "amorphous Sn₇₇In₂₃ oxide", "family": "amorphous oxide semiconductors", "design": {"base": "Sn", "second": "In", "second_percent": 23, "third": null, "third_percent": 0, "fourth": null, "fourth_percent": 0}, "nominal_atomic_percent": {"In": 7.97, "O": 65.34, "Sn": 26.69}, "method": "One cell of this glass, which learned potentials quenched from the melt and DFT then relaxed. One cell's values scatter about the glass's. Springs kept the hot anions from pairing. So fast a quench leaves more disorder than a real glass has, and the composition may really crystallise or unmix. VASP then calculated the cells in r²SCAN+rVV10 at one k-point, without spin. A cell counts as relaxed if no force is over 0.15 eV/Å. A learned potential proposes how the ions follow a strain or a field, and directions in which it slides are pinned. That can leave one cell's modulus a fifth too high. The moduli are Voigt's averages, an upper bound. Neighbours are counted within 1.32 times the cation's usual distance to its three nearest anions, and their means are over the cations. The mean bond length averages each kind of bond's median. The formation energy is from the elements' crystals and molecules, whose runs had their own cutoff and k-meshes, with no correction. The electrons' responses are plain r²SCAN's. ε∞ is from our DFT code, by perturbation theory on a 3×3×3 mesh, with the cells as VASP had relaxed them. The ions' part of κ is VASP's, with Born charges from a finite field at one k-point. The spectrum is VASP's, of independent electrons on a 3×3×3 mesh, with the empty bands raised by HSE06's shift. Tauc's line is fitted where α is 30,000 to 200,000 per cm, and no gap is given where it ends well below the cells' lowest transitions. The index is at 633 nm, from our DFT code's ε∞, with that spectrum's dispersion.", "check_against_measurements": {"summary": "Against measurements on dense films and bulk glasses of oxides and oxynitrides, this method's mean error, and its root-mean-square error in a change, were: density 1% low and 5% (45 cases); Young's modulus 18% low and 21% (29 cases); index 1% high and 3% (34 cases); dielectric constant κ 3% low and 37% (76 cases); Tauc gap 13% low and 23% (31 cases, and 1 with no value). Over amorphous materials of all sorts, they were 1% high and 2% for 50 bond lengths, and 1% high and 13% for 53 coordination numbers. No formation energy or thermal conductivity was compared. Those cases had ε∞ from VASP's finite field at one k-point, so the index and κ with our DFT code's ε∞ haven't been compared with measurements.", "properties": {"density": {"bar": "met", "least_change_taken_as_resolved": "12%"}, "Young's modulus": {"bar": "missed, with an error in a change of 21% (23% among films), against a bar of 11% and 64% for predicting no change", "least_change_taken_as_resolved": "26%"}, "refractive index": {"bar": "missed, with an error in a change of 4.1% among films, against a bar of 3.5% and 19% for predicting no change", "least_change_taken_as_resolved": "7%"}, "dielectric constant κ": {"bar": "missed, with an error in a change of 37% (45% among films), against a bar of 15% and 90% for predicting no change", "least_change_taken_as_resolved": "57%"}, "mean bond length": {"bar": "missed, with an error in a change of 2.7% among films, against a bar of 2% and 22% for predicting no change", "least_change_taken_as_resolved": "4%"}, "mean coordination number": {"bar": "missed, with an error in a change of 13% (15% among films), against a bar of 10% and 69% for predicting no change", "least_change_taken_as_resolved": "17%"}}}, "atoms_in_the_cell": {"In": 8, "O": 66, "Sn": 27}, "density_g_per_cm3": 6.781, "youngs_modulus_gpa": 135.59, "mean_coordination": 5.914, "mean_bond_length_angstrom": 2.09, "formation_energy_ev_per_atom": -1.747, "static_dielectric_constant": 16.604, "refractive_index": 2.191, "tauc_gap_ev": 2.063, "bulk_modulus_gpa": 111.856, "shear_modulus_gpa": 52.232, "electronic_dielectric_constant": 4.5, "hse06_gap_between_levels_at_gamma_ev": 1.936, "failures": [], "structure_from_the_learned_potential": {"cubic_cell_side_angstrom": 10.839, "positions_angstrom": {"In": [[0.015, 4.03, 9.486], [8.85, 4.881, 6.935], [3.551, 3.838, 3.56], [1.674, 5.99, 1.279], [2.627, 0.774, 3.454], [8.986, 5.833, 1.122], [2.127, 5.949, 6.162], [9.546, 0.467, 9.581]], "O": [[9.32, 5.832, 5.172], [5.541, 8.63, 6.419], [3.497, 9.086, 0.296], [1.494, 0.931, 7.401], [10.543, 9.508, 10.105], [10.221, 9.531, 4.806], [0.678, 7.093, 4.887], [6.343, 6.19, 6.533], [10.019, 3.296, 7.633], [8.235, 8.236, 9.556], [3.541, 5.753, 7.709], [6.575, 2.158, 0.494], [6.053, 9.437, 9.394], [0.588, 4.261, 0.664], [1.965, 10.001, 5.321], [9.013, 6.826, 7.605], [5.079, 0.037, 4.613], [9.059, 3.203, 10.771], [9.034, 4.337, 2.896], [5.243, 3.999, 9.863], [10.249, 1.521, 2.127], [3.258, 7.691, 5.326], [2.988, 2.092, 5.295], [4.247, 0.163, 7.316], [8.022, 3.365, 5.716], [8.382, 0.049, 0.46], [2.178, 10.523, 9.536], [8.003, 8.944, 6.72], [9.543, 0.145, 7.568], [5.559, 8.308, 3.801], [8.225, 8.055, 4.314], [7.47, 2.146, 2.977], [10.566, 6.51, 2.266], [9.875, 5.895, 10.024], [4.579, 4.278, 1.659], [10.494, 1.516, 5.571], [5.676, 6.576, 9.119], [0.468, 9.107, 2.361], [7.711, 10.448, 3.465], [6.347, 5.574, 3.6], [1.824, 3.398, 8.209], [3.897, 5.184, 5.112], [5.822, 7.552, 0.942], [1.9, 2.601, 2.983], [3.416, 8.575, 8.239], [5.468, 2.811, 4.328], [0.824, 4.41, 5.559], [3.182, 9.706, 3.131], [0.334, 1.793, 10.05], [7.333, 4.542, 8.292], [0.045, 8.655, 7.263], [4.306, 1.255, 9.743], [5.048, 3.04, 7.356], [8.528, 8.153, 1.428], [2.627, 2.797, 0.03], [1.782, 5.104, 3.18], [5.84, 10.128, 1.506], [1.279, 7.591, 10.527], [2.952, 7.312, 2.444], [1.8, 0.444, 1.371], [7.915, 1.753, 8.739], [3.374, 5.98, 10.736], [1.031, 6.377, 8.141], [6.991, 0.76, 6.048], [4.337, 1.514, 2.205], [7.22, 5.025, 0.444]], "Sn": [[3.656, 9.377, 6.354], [1.411, 9.592, 0.403], [9.312, 9.133, 2.973], [2.708, 6.914, 9.131], [8.539, 1.909, 1.352], [5.003, 1.658, 6.006], [8.613, 1.746, 6.797], [5.247, 6.657, 4.883], [7.278, 3.912, 3.954], [6.885, 9.585, 5.147], [4.497, 8.62, 2.035], [0.988, 2.324, 1.216], [1.164, 2.653, 6.389], [2.261, 1.663, 9.188], [4.556, 2.581, 0.481], [9.579, 7.787, 5.846], [10.718, 5.224, 3.835], [7.215, 9.135, 0.262], [7.287, 3.353, 9.84], [10.293, 7.659, 9.097], [0.251, 10.504, 6.394], [5.355, 5.711, 0.287], [5.353, 4.906, 7.85], [1.814, 8.371, 3.808], [6.884, 7.852, 8.036], [4.181, 10.104, 9.454], [6.013, 0.773, 2.95]]}}, "structure_relaxed_by_dft": {"cubic_cell_side_angstrom": 10.825, "positions_angstrom": {"In": [[0.018, 4.04, 9.463], [8.834, 4.872, 6.923], [3.541, 3.832, 3.555], [1.672, 5.988, 1.28], [2.614, 0.77, 3.444], [8.976, 5.829, 1.121], [2.121, 5.938, 6.157], [9.531, 0.466, 9.579]], "O": [[9.307, 5.814, 5.156], [5.543, 8.626, 6.417], [3.498, 9.075, 0.289], [1.499, 0.919, 7.388], [10.525, 9.495, 10.103], [10.206, 9.524, 4.799], [0.677, 7.085, 4.888], [6.335, 6.168, 6.506], [10.0, 3.284, 7.625], [8.231, 8.239, 9.539], [3.54, 5.749, 7.703], [6.559, 2.145, 0.506], [6.043, 9.426, 9.381], [0.566, 4.27, 0.672], [1.963, 9.982, 5.312], [8.994, 6.815, 7.595], [5.071, 0.029, 4.607], [9.048, 3.188, 10.75], [9.017, 4.307, 2.883], [5.232, 3.994, 9.849], [10.235, 1.506, 2.13], [3.26, 7.68, 5.32], [2.986, 2.085, 5.288], [4.249, 0.166, 7.312], [8.002, 3.357, 5.709], [8.364, 0.048, 0.474], [2.171, 10.514, 9.523], [8.005, 8.939, 6.707], [9.53, 0.138, 7.565], [5.555, 8.296, 3.79], [8.217, 8.034, 4.303], [7.448, 2.137, 2.981], [10.542, 6.516, 2.281], [9.861, 5.897, 10.014], [4.573, 4.28, 1.663], [10.477, 1.512, 5.556], [5.676, 6.575, 9.105], [0.481, 9.094, 2.36], [7.711, 10.431, 3.451], [6.336, 5.568, 3.574], [1.825, 3.398, 8.186], [3.883, 5.176, 5.106], [5.822, 7.544, 0.936], [1.877, 2.603, 2.992], [3.402, 8.571, 8.221], [5.455, 2.829, 4.339], [0.823, 4.394, 5.546], [3.187, 9.695, 3.12], [0.333, 1.799, 10.033], [7.324, 4.528, 8.28], [0.054, 8.639, 7.259], [4.298, 1.261, 9.739], [5.034, 3.037, 7.352], [8.517, 8.138, 1.424], [2.613, 2.809, 0.031], [1.779, 5.101, 3.176], [5.826, 10.119, 1.496], [1.283, 7.583, 10.516], [2.961, 7.291, 2.449], [1.793, 0.451, 1.367], [7.882, 1.737, 8.721], [3.373, 5.972, 10.723], [1.023, 6.35, 8.142], [6.991, 0.755, 6.027], [4.325, 1.522, 2.217], [7.217, 5.014, 0.437]], "Sn": [[3.658, 9.37, 6.34], [1.412, 9.58, 0.403], [9.306, 9.115, 2.966], [2.705, 6.908, 9.12], [8.527, 1.911, 1.361], [5.005, 1.657, 5.999], [8.605, 1.742, 6.791], [5.238, 6.641, 4.862], [7.258, 3.902, 3.949], [6.883, 9.573, 5.136], [4.492, 8.606, 2.026], [0.979, 2.333, 1.218], [1.178, 2.638, 6.365], [2.251, 1.668, 9.177], [4.541, 2.583, 0.486], [9.573, 7.768, 5.837], [10.701, 5.201, 3.826], [7.207, 9.125, 0.261], [7.27, 3.338, 9.827], [10.276, 7.656, 9.084], [0.25, 10.486, 6.385], [5.354, 5.703, 0.29], [5.349, 4.906, 7.84], [1.822, 8.354, 3.806], [6.882, 7.853, 8.026], [4.176, 10.102, 9.432], [6.003, 0.757, 2.935]]}}, "run_times": ["melt and quench on the learned potential PET-MAD-S 1.6 (101 atoms): 3,226 s on 16 vCPUs (AMD EPYC).", "r²SCAN response to a field in our DFT code, 4 runs (101 atoms): 29 to 35 s each on one H100."]}